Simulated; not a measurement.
{"formula": "Tm3Fe4Ge4", "space_group": "Immm", "property": "plasma frequency and Fermi velocity", "method": {"name": "r²SCAN", "program": "Our DFT code and BoltzTraP2 26.3.1", "known_error": "In our tests on 28 metals, its plasma frequencies missed the measured ones by 13% in the median and were mostly too high, most of all in the magnets Fe and FeSn, at 1.7 and 2.6 times the measured."}, "notes": ["BoltzTraP2 interpolated the bands from 433 irreducible k-points. The sums over the Fermi surface are at 300 K, without spin–orbit coupling, averaged over magnetic domains. The plasma frequency is Drude's, unscreened. All electrons are taken to have one mean free path λ, which isn't calculated. Correlations that make electrons heavier are left out.", "These are the figures of the magnetic order that is given, and can change much with that order.", "The remaining notes are on the crystal's structure and ground state.", "Tm is calculated as trivalent, with its 4f electrons held in the core, so their moment and levels are left out. Its PAW file is pslibrary's, regenerated with an added f projector that was set by agreement with VASP.", "r²SCAN puts the magnetic metals Cr, Fe and Co too low in energy beside many of their compounds, so one that has been made can seem unstable, most of all where that element is among its competing phases.", "r²SCAN can give a metal moments that are too large, or that the real one lacks, and can choose the wrong order."], "values": {"plasma_frequency_eV": 1.72, "rms_fermi_velocity_1e5_m_per_s": 1.84, "resistivity_times_mean_free_path_1e-16_ohm_m2": 33.8, "lowest_plasma_frequency_eV": 1.36, "highest_plasma_frequency_eV": 2.04, "resistivity_times_mean_free_path_along_best_axis_1e-16_ohm_m2": 26.4, "resistivity_times_mean_free_path_along_worst_axis_1e-16_ohm_m2": 46.0}, "structure": {"cell": {"a": 4.139, "b": 6.775, "c": 13.409}, "sites": [["Tm", "2a", 0, 0, 0], ["Tm", "4j", 0.5, 0, 0.3725], ["Fe", "8l", 0, 0.3218, 0.3273], ["Ge", "4h", 0, 0.1952, 0.5], ["Ge", "4i", 0, 0, 0.2227]], "relaxed_in": "r²SCAN", "starting_structure": "a calculated one from the Materials Project"}, "ground_state": {"method": "r²SCAN", "program": "our DFT code", "energy_above_hull_meV_per_atom": 26, "magnetic_order_without_4f_moments": "antiferromagnetic"}, "notes_on_the_results": {"notes": ["The plasma frequency is 2.04 eV along a, 1.68 along b and 1.36 along c, with a root mean square of 1.72. On their own k-mesh, these sums have 0.57 states per eV and atom at the Fermi level.", "The resistivity times λ is 26.4 × 10⁻¹⁶ Ω m² along a, 34.4 along b and 46.0 along c, with a harmonic mean of 33.8."]}, "run_times": {"this_property": ["Our DFT code, r²SCAN single point with band energies, 6 runs (22 atoms, 240 k-points, spin-polarised): from 80 s (bands at 68 k-points) to 2.8 min (bands at 320 k-points) on 16 vCPUs (AMD EPYC), summing to 12 min.", "BoltzTraP2, band interpolation and Boltzmann transport, 3 runs (22 atoms, 16 bands): from 4 s (165 irreducible k-points) to 5 s (433 irreducible k-points) on 4 vCPUs (Intel Xeon), summing to 14 s.", "Together these used 3.3 vCPU-hours."]}}